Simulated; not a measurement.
{"material": "amorphous SiO₂/largely crystalline HfO₂ with an oxide layer of 75% W and 25% Rb", "family": "dipole layers between amorphous silica and largely crystalline hafnia", "design": {"dopant": "W", "codopant": "Rb", "share": 25}, "added_cations_1e14_per_cm2": {"Rb": 1.81, "W": 5.44}, "method": "Learned potentials made this structure. NEP89 quenched the two films, and PET-MAD relaxed them, and then, with every mass set to 25 u, melted the middle of the stack at 5000 K, held it at 3200 K for 4.5 ps, cooled it to 1400 K in 9 ps and then to 100 K, and relaxed it. r²SCAN at 500 eV (PAW, Γ point, dipole correction) then relaxed it for up to 12 steps, towards 0.12 eV/Å. Atoms tagged 0 stayed where the potentials put them, and those tagged 2 moved as one body. The undoped stacks' and crystalline oxides' values were calculated beforehand in the DFT code, with the same PAW files. A threshold shift is the vacuum step of a blank, which is the same stack with a layer of HfO₂, less this stack's.", "check_against_measurements": "This method missed its check: for six elements, differences between mean shifts were 0.32 V off, where 0.25 was allowed and predicting no change gives 0.44. That supports a large change's direction, and not its size. The other quantities are unchecked. No measured shift was compared for Rb. No measured shift was compared for W.", "limits": "There is no silicon channel, gate metal or fixed charge, and the layer was put at the interface by hand. The potentials have no explicit long-range electrostatics. PET-MAD's energies favour large dipoles more than r²SCAN's do, so it probably exaggerates differences between layers. The slab's free faces can set its gap. The melt's height is fixed by an assumed volume for each oxide, which the added thickness mostly repeats.", "note": "This is one small glass. Its step scatters from glass to glass by 0.6 to 1.2 V, depending on the layer, so only the mean of many is a prediction. A state's shares are as the DFT code divides it among the atoms, and another division would give other shares.", "zero_of_the_shifts": "The blank only adds HfO₂ to HfO₂, which should shift nothing, yet its vacuum step lies 0.26 ± 0.05 V from that of the stack with no layer, for an unknown cause. So the zero of these shifts is unsure by about that much, and those from the blank were mostly more negative than the measured ones.", "threshold_shift_of_all_cells_V": {"mean": -0.943, "standard_error": 0.091, "cells": 125, "mean_from_the_stack_with_no_layer": -0.665}, "r2SCAN": {"vacuum_step_hafnia_less_silica_eV": 1.438, "slab_gap_eV": 2.261, "highest_filled_state_shares": {"Si": 0.0, "O": 0.95, "Hf": 0.05, "W": 0.0, "Rb": 0.0}, "lowest_empty_state_shares": {"Si": 0.01, "O": 0.38, "Hf": 0.06, "W": 0.54, "Rb": 0.0}, "threshold_shift_V": -3.303, "largest_force_left_eV_per_angstrom": 0.132, "dopants": {"Rb": {"effective_coordination_number": 7.55, "oxygen_bond_angstrom": 3.042, "share_of_its_oxygens_on_Si": 0.69, "share_of_its_oxygens_on_Hf": 0.19}, "W": {"effective_coordination_number": 4.3, "oxygen_bond_angstrom": 1.83, "share_of_its_oxygens_on_Si": 0.25, "share_of_its_oxygens_on_Hf": 0.54}}, "Si_O_Si_bridges": 44, "oxygens_on_one_Si": 8, "O_O_bonds": 0}, "structure_from_the_learned_potentials": {"cell_angstrom": [10.5, 10.5, 31.0], "elements": "Si O O O O Si O Si O O O O O O O O Si O O O O Si Si O Si Si Si Si O O O O O O O O O Si O O O Si Si O O O Si O Si Si Si Si O O Si O O O O O O O Si Si O O Si Si O Si O O O O O O O Hf O O O O O O Hf Hf Hf Hf Hf Hf Hf O O Hf Hf Hf Hf Hf Hf Hf Hf Hf Hf O O O O O Hf O O O Hf O O Hf O O O O O O O O O O O O O Hf O O Hf O O O O O Hf O O O O O O O W W O W W O O O O O O O Rb O W O W O O O O O Rb O O", "tags": "000001100110010111111111100010001000000110111110011101001001010011111110221112121112121112222121111112212212211121221112221222122211222211122112111111111111111111111111111", "positions_angstrom": [[9.438, 1.567, 7.634], [3.667, 6.087, 7.793], [10.252, 8.343, 6.013], [7.912, 2.169, 7.786], [0.241, 3.894, 8.915], [0.999, 7.396, 11.992], [6.619, 1.345, 16.202], [0.986, 3.529, 7.541], [6.335, 0.138, 7.548], [8.015, 4.112, 9.479], [8.408, 9.433, 13.208], [3.45, 8.221, 9.316], [4.907, 9.695, 5.656], [0.388, 1.662, 11.399], [9.073, 8.654, 8.512], [0.558, 3.466, 15.637], [2.477, 4.947, 12.894], [6.764, 9.12, 11.112], [1.449, 5.84, 12.022], [3.261, 10.111, 14.025], [2.243, 8.272, 12.48], [5.723, 7.85, 11.289], [0.719, 2.781, 14.223], [2.976, 5.527, 14.266], [9.536, 4.679, 9.697], [6.342, 1.71, 7.903], [2.511, 9.424, 8.726], [1.383, 8.343, 6.217], [8.658, 7.686, 11.041], [2.467, 2.821, 7.664], [5.47, 8.047, 7.597], [5.261, 2.635, 7.087], [8.226, 2.22, 11.287], [9.355, 0.16, 6.853], [1.267, 4.969, 6.867], [10.402, 2.577, 6.778], [9.43, 6.233, 9.253], [3.481, 10.419, 6.068], [10.253, 1.352, 9.028], [1.66, 10.311, 9.856], [5.442, 6.956, 9.912], [2.72, 5.62, 6.547], [5.398, 4.995, 12.285], [9.87, 4.235, 11.232], [6.137, 2.12, 9.507], [4.593, 8.735, 12.033], [1.889, 10.392, 14.909], [7.583, 8.795, 6.268], [6.082, 9.27, 6.733], [8.315, 9.151, 11.624], [3.57, 8.685, 13.279], [9.63, 7.713, 9.757], [2.229, 6.995, 5.783], [9.465, 10.063, 10.836], [9.071, 9.065, 6.924], [2.196, 9.582, 5.498], [9.4, 9.97, 15.881], [1.453, 8.596, 7.823], [3.56, 4.339, 5.88], [5.98, 6.527, 12.242], [3.37, 10.364, 7.708], [0.622, 7.818, 10.431], [4.518, 7.212, 8.605], [3.714, 2.834, 6.567], [9.788, 2.782, 13.436], [6.189, 3.907, 11.402], [9.689, 2.733, 11.841], [7.155, 3.081, 10.397], [1.266, 1.251, 14.315], [0.195, 0.484, 10.296], [3.816, 4.775, 11.895], [3.457, 1.497, 5.637], [0.298, 9.917, 23.476], [3.803, 2.143, 23.684], [3.841, 6.307, 19.366], [8.281, 3.483, 16.83], [6.836, 6.037, 19.032], [7.302, 0.67, 25.064], [5.91, 0.574, 20.957], [7.297, 9.916, 23.477], [9.554, 1.749, 18.113], [5.3, 3.419, 21.808], [0.761, 1.156, 20.569], [5.549, 7.077, 25.495], [5.451, 2.381, 20.19], [3.801, 0.669, 25.063], [7.544, 9.811, 21.325], [5.504, 7.379, 19.941], [0.3, 4.948, 21.424], [2.05, 8.508, 23.96], [9.05, 3.261, 23.98], [9.048, 4.635, 25.449], [2.051, 1.82, 25.5], [0.073, 3.905, 17.541], [5.55, 8.507, 23.96], [0.154, 9.91, 21.429], [9.677, 10.104, 17.95], [2.074, 2.539, 19.983], [3.08, 5.005, 18.118], [3.787, 5.083, 21.413], [3.941, 10.037, 21.348], [7.299, 5.927, 25.074], [3.799, 5.928, 25.074], [5.352, 6.201, 21.478], [9.049, 7.076, 25.495], [5.548, 9.882, 25.427], [0.987, 9.072, 14.732], [2.048, 4.635, 25.449], [5.551, 3.259, 23.981], [4.424, 10.489, 17.296], [3.768, 3.808, 19.751], [2.074, 9.224, 21.718], [0.299, 5.926, 25.073], [9.236, 5.427, 18.063], [3.798, 4.667, 23.495], [0.301, 0.67, 25.063], [5.468, 8.752, 21.715], [7.516, 2.301, 19.652], [2.892, 7.957, 17.126], [0.299, 4.668, 23.493], [5.549, 4.635, 25.448], [7.3, 4.669, 23.494], [1.975, 5.985, 21.396], [0.3, 2.146, 23.684], [9.053, 9.88, 25.428], [2.048, 7.076, 25.493], [3.6, 1.236, 20.256], [3.8, 7.391, 23.678], [0.299, 7.39, 23.676], [9.05, 8.506, 23.96], [7.417, 8.198, 20.08], [9.286, 3.498, 21.844], [2.052, 3.259, 23.98], [9.051, 1.819, 25.502], [7.299, 7.39, 23.677], [7.302, 2.145, 23.686], [9.171, 8.124, 18.108], [9.493, 6.285, 20.555], [9.35, 2.069, 20.466], [5.553, 1.82, 25.502], [2.051, 9.882, 25.428], [1.999, 3.457, 21.79], [9.174, 8.636, 21.926], [3.795, 9.916, 23.475], [3.821, 9.074, 19.493], [2.043, 3.07, 18.015], [6.127, 9.83, 16.934], [7.438, 2.17, 17.606], [5.478, 4.681, 13.89], [2.84, 9.447, 17.924], [9.619, 8.722, 14.531], [5.884, 8.347, 17.867], [6.367, 9.306, 15.326], [2.137, 0.114, 16.483], [9.185, 10.217, 19.883], [1.284, 5.489, 17.682], [0.212, 3.682, 19.736], [10.304, 7.699, 13.004], [4.102, 2.359, 15.694], [1.815, 3.475, 13.177], [8.524, 6.712, 19.083], [9.101, 7.339, 15.336], [4.824, 6.054, 15.04], [6.356, 6.607, 15.524], [1.152, 9.632, 18.631], [7.578, 0.048, 17.951], [4.193, 7.725, 14.429], [4.301, 5.19, 16.54], [3.347, 2.112, 10.86], [5.768, 2.802, 18.124], [8.979, 0.779, 21.959]]}, "structure_after_r2SCAN": {"cell_angstrom": [10.5, 10.5, 31.0], "elements": "Si O O O O Si O Si O O O O O O O O Si O O O O Si Si O Si Si Si Si O O O O O O O O O Si O O O Si Si O O O Si O Si Si Si Si O O Si O O O O O O O Si Si O O Si Si O Si O O O O O O O Hf O O O O O O Hf Hf Hf Hf Hf Hf Hf O O Hf Hf Hf Hf Hf Hf Hf Hf Hf Hf O O O O O Hf O O O Hf O O Hf O O O O O O O O O O O O O Hf O O Hf O O O O O Hf O O O O O O O W W O W W O O O O O O O Rb O W O W O O O O O Rb O O", "tags": "000001100110010111111111100010001000000110111110011101001001010011111110221112121112121112222121111112212212211121221112221222122211222211122112111111111111111111111111111", "positions_angstrom": [[9.438, 1.567, 7.634], [3.667, 6.087, 7.793], [10.252, 8.343, 6.013], [7.912, 2.169, 7.786], [0.241, 3.894, 8.915], [1.066, 7.492, 11.953], [6.899, 1.74, 16.183], [0.986, 3.529, 7.541], [6.335, 0.138, 7.548], [8.042, 4.098, 9.462], [8.517, 9.49, 13.243], [3.45, 8.221, 9.316], [4.907, 9.695, 5.656], [0.412, 1.7, 11.404], [9.073, 8.654, 8.512], [0.728, 3.713, 15.624], [2.569, 5.075, 12.768], [6.869, 9.124, 11.127], [1.526, 5.94, 11.891], [3.335, 10.351, 13.763], [2.33, 8.38, 12.359], [5.764, 7.906, 11.257], [0.81, 2.972, 14.24], [3.167, 5.826, 14.02], [9.549, 4.684, 9.701], [6.342, 1.71, 7.903], [2.511, 9.424, 8.726], [1.383, 8.343, 6.217], [8.727, 7.676, 11.083], [2.467, 2.821, 7.664], [5.47, 8.047, 7.597], [5.261, 2.635, 7.087], [8.268, 2.242, 11.315], [9.355, 0.16, 6.853], [1.267, 4.969, 6.867], [10.402, 2.577, 6.778], [9.43, 6.233, 9.253], [3.481, 10.419, 6.068], [10.253, 1.352, 9.028], [1.688, 10.342, 9.845], [5.487, 6.992, 9.888], [2.72, 5.62, 6.547], [5.419, 5.003, 12.258], [9.89, 4.268, 11.234], [6.176, 2.106, 9.518], [4.645, 8.869, 11.902], [2.073, 10.608, 14.823], [7.583, 8.795, 6.268], [6.082, 9.27, 6.733], [8.411, 9.149, 11.682], [3.629, 8.854, 13.166], [9.647, 7.715, 9.76], [2.229, 6.995, 5.783], [9.519, 10.07, 10.84], [9.071, 9.065, 6.924], [2.196, 9.582, 5.498], [9.624, 10.205, 15.843], [1.453, 8.596, 7.823], [3.56, 4.339, 5.88], [5.9, 6.587, 12.244], [3.37, 10.364, 7.708], [0.645, 7.871, 10.384], [4.518, 7.212, 8.605], [3.714, 2.834, 6.567], [9.867, 2.897, 13.46], [6.269, 3.951, 11.393], [9.728, 2.778, 11.875], [7.194, 3.078, 10.401], [1.365, 1.445, 14.276], [0.225, 0.516, 10.306], [3.873, 4.734, 11.779], [3.457, 1.497, 5.637], [0.608, 10.404, 23.486], [4.112, 2.63, 23.694], [4.178, 6.76, 19.314], [8.512, 3.925, 16.79], [7.136, 6.452, 19.09], [7.611, 1.158, 25.075], [6.206, 1.042, 20.961], [7.606, 10.404, 23.488], [9.812, 2.178, 18.072], [5.59, 3.876, 21.791], [1.044, 1.618, 20.539], [5.858, 7.565, 25.506], [5.744, 2.835, 20.182], [4.11, 1.156, 25.074], [7.84, 10.262, 21.341], [5.813, 7.825, 19.975], [0.617, 5.398, 21.441], [2.359, 8.995, 23.971], [9.36, 3.748, 23.99], [9.357, 5.122, 25.46], [2.36, 2.308, 25.51], [0.375, 4.339, 17.542], [5.859, 8.995, 23.97], [0.461, 10.387, 21.454], [9.956, 10.507, 17.978], [2.372, 2.99, 19.979], [3.386, 5.471, 18.097], [4.09, 5.52, 21.424], [4.256, 10.506, 21.365], [7.608, 6.414, 25.085], [4.108, 6.415, 25.085], [5.62, 6.677, 21.51], [9.358, 7.564, 25.506], [5.858, 10.369, 25.438], [1.189, 9.267, 14.674], [2.357, 5.122, 25.459], [5.86, 3.747, 23.991], [4.724, 10.891, 17.307], [4.061, 4.264, 19.724], [2.38, 9.706, 21.723], [0.608, 6.414, 25.084], [9.532, 5.832, 18.124], [4.107, 5.155, 23.506], [0.61, 1.158, 25.074], [5.781, 9.229, 21.723], [7.81, 2.726, 19.617], [3.202, 8.306, 17.184], [0.608, 5.156, 23.504], [5.859, 5.123, 25.459], [7.609, 5.156, 23.504], [2.284, 6.432, 21.34], [0.609, 2.633, 23.695], [9.362, 10.367, 25.439], [2.358, 7.564, 25.504], [3.896, 1.686, 20.248], [4.109, 7.878, 23.689], [0.608, 7.878, 23.687], [9.359, 8.994, 23.971], [7.722, 8.638, 20.091], [9.6, 3.959, 21.839], [2.361, 3.747, 23.991], [9.36, 2.307, 25.512], [7.609, 7.878, 23.688], [7.611, 2.632, 23.696], [9.481, 8.537, 18.139], [9.787, 6.736, 20.603], [9.638, 2.546, 20.463], [5.862, 2.307, 25.513], [2.36, 10.369, 25.439], [2.302, 3.911, 21.782], [9.48, 9.121, 21.933], [4.104, 10.403, 23.486], [4.112, 9.497, 19.509], [2.336, 3.51, 17.991], [6.43, 10.23, 16.91], [7.722, 2.594, 17.577], [5.518, 4.726, 13.855], [3.171, 9.83, 17.92], [9.812, 8.906, 14.578], [6.207, 8.762, 17.864], [6.607, 9.661, 15.309], [2.5, 0.367, 16.33], [9.498, 10.648, 19.872], [1.588, 5.909, 17.576], [0.523, 4.14, 19.714], [10.43, 7.817, 13.011], [4.282, 2.713, 15.835], [1.885, 3.657, 13.172], [8.821, 7.132, 19.127], [9.387, 7.538, 15.458], [4.989, 6.319, 14.842], [6.578, 6.858, 15.086], [1.479, 10.108, 18.558], [7.883, 0.448, 17.915], [4.285, 8.021, 14.382], [4.538, 5.636, 16.436], [3.514, 1.747, 11.534], [6.046, 3.221, 18.1], [9.269, 1.252, 21.934]]}, "run_times": ["melt and quench of 2 cells with the learned potential PET-MAD, 64 runs (171 atoms): 2,789 to 5,677 s each on 4 vCPUs (AMD EPYC, Intel Xeon).", "r²SCAN relaxation, 128 runs (171 atoms): 146 to 1,477 s each on 16 vCPUs (AMD EPYC, Intel Xeon).", "HSE06 single point, 4 runs (171 atoms): 483 to 1,180 s each on 16 vCPUs (AMD EPYC, Intel Xeon)."]}